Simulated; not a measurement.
{"formula": "Y2Ti3Ge4", "space_group": "P2_1/c", "property": "electric field gradients and quadrupole couplings", "method": {"name": "r²SCAN", "program": "dft", "known_error": "In our tests on 74 crystals, none a known magnet or with a U, 83 quadrupole couplings lay typically 10% from the measured ones, but small ones can be far off, and in four salts with nearly degenerate d orbitals Fe's Mössbauer splittings were mostly 1.6 to 3 times too large."}, "notes": ["The gradients are for atoms at rest. Vzz is the tensor's principal value of largest size. A coupling is the size of eQVzz/h, for the isotope's tabulated quadrupole moment Q (Stone, IAEA, INDC(NDS)-0833, 2021). A site's number counts its element's sites in the structure's order.", "The gradients are those of the magnetic state, whose order, uneven filling of the orbitals or slight distortion can give a site a gradient or an asymmetry that the structure's symmetry forbids. Where it makes a site's atoms differ, the largest is given. An NQR line leaves out the hyperfine field of that order, which would split it.", "The remaining notes are on the crystal's structure and ground state.", "r²SCAN can give a metal moments that are too large, or that the real one lacks, and can choose the wrong order."], "caution": "Some of these results are doubtful; see the notes after them.", "values": {"sites": {"Y": {"Vzz_1e21_V_per_m2": -1.94, "asymmetry": 0.96}, "Ti1": {"Vzz_1e21_V_per_m2": 1.55, "asymmetry": 0.45, "Vzz_axis": "at 86° to its shortest bond (to Ge)", "isotope": "49Ti", "quadrupole_coupling_size_MHz": 9.23, "highest_NQR_line_MHz": 1.94}, "Ti2": {"Vzz_1e21_V_per_m2": 1.12, "asymmetry": 0.04, "Vzz_axis": "at 50° to its shortest bond (to Ge)", "isotope": "49Ti", "quadrupole_coupling_size_MHz": 6.68, "highest_NQR_line_MHz": 1.43}, "Ge1": {"Vzz_1e21_V_per_m2": 7.42, "asymmetry": 0.29, "isotope": "73Ge", "quadrupole_coupling_size_MHz": 35.1, "highest_NQR_line_MHz": 5.82}, "Ge2": {"Vzz_1e21_V_per_m2": 7.5, "asymmetry": 0.38, "isotope": "73Ge", "quadrupole_coupling_size_MHz": 35.5, "highest_NQR_line_MHz": 5.86}}}, "structure": {"cell": {"a": 7.165, "b": 7.159, "c": 7.001, "beta": 109.76}, "sites": [["Y", "4e", 0.3096, 0.1727, 0.439], ["Ti", "2a", 0, 0, 0], ["Ti", "4e", 0.2452, 0.6706, 0.2529], ["Ge", "4e", 0.002, 0.1319, 0.6357], ["Ge", "4e", 0.4138, 0.5437, 0.6434]], "relaxed_in": "r²SCAN", "starting_structure": "a calculated one from the Alexandria database"}, "ground_state": {"method": "r²SCAN", "program": "dft", "energy_above_hull_meV_per_atom": 0, "magnetic_order": "ferromagnetic"}, "notes_on_the_results": {"notes": ["At Y, Ge1 and Ge2, a coarser mesh of k-points may change the gradient by up to a quarter, or by 0.04 × 10²¹ V/m² where it is small.", "Where the asymmetry is near 1, Vzz's sign and axis say little."]}, "run_times": {"this_property": ["r²SCAN single point with electric field gradients, 2 runs (18 atoms, spin-polarised): 1.7 min (280 k-points) and 3.4 min (576 k-points) on 16 vCPUs (AMD EPYC)."]}}